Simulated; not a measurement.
{"formula": "ZnV2O4", "space_group": "I4_1/a", "property": "band gap and magnetic moments under pressure", "method": {"name": "r²SCAN+U (U = 1 eV on V), from cells of slightly less and more volume with the shape and atoms relaxed, at 0 K", "program": "dft", "known_error": "In our tests of r²SCAN on nine mostly stiff crystals without moments, the gap's dE/d ln V was on average 1.0 eV from the measured one and its dE/dP 7 meV per GPa, though a soft crystal's error per GPa can be many times that, and those tests say nothing of a magnet's slopes."}, "notes": ["The remaining notes are on the crystal's structure and ground state.", "In our tests on oxides, the gap in r²SCAN with a U missed measured ones by 0.5 eV on average, and was about as often too wide as too narrow.", "r²SCAN+U can choose the wrong magnetic order, or give one to a crystal that really has none.", "With a U, an order of the d orbitals can distort a crystal far more than it really does."], "values": {"gap_slope_with_pressure_meV_per_GPa": -7.5, "gap_slope_with_log_volume_eV": 1.41, "least_direct_gap_slope_with_log_volume_eV": 1.8, "log_moment_slope_with_log_volume": 0.25, "hydrostatic_bulk_modulus_GPa": 188}, "structure": {"origin_choice": 2, "cell": {"a": 5.976, "c": 8.332}, "sites": [["Zn", "4a", 0, 0.25, 0.125], ["V", "8d", 0, 0, 0.5], ["O", "16f", 0.0077, 0.0194, 0.7397]], "relaxed_in": "r²SCAN+U (U = 1 eV on V)", "starting_structure": "a measured one from the Crystallography Open Database"}, "ground_state": {"method": "r²SCAN+U", "program": "dft", "energy_above_hull_meV_per_atom": 0, "band_gap_eV": 1.39, "magnetic_order": "antiferromagnetic"}, "notes_on_the_results": {"notes": ["With 2% less and more volume (steps of 0.02 in ln V), and the shape and atoms relaxed, in the same magnetic order, the pressure changes by +3.93 and −3.61 GPa, which is a bulk modulus of 188 GPa. Each 1% of volume changes a by 0.34% and c by 0.32%.", "The r²SCAN+U gap changes by −28 meV when squeezed and by +28 meV when stretched, so dE/d ln V is 1.41 eV and dE/dP is −7.5 meV per GPa.", "The least direct gap changes by −37 meV when squeezed and by +35 meV when stretched, so its dE/d ln V is 1.80 eV and its dE/dP is −9.5 meV per GPa.", "The integral of the spin density's size, which is 0.57 μB per atom, changes by −0.52% when squeezed and by +0.50% when stretched, so d ln m/d ln V is 0.25.", "The remaining notes are on the crystal's structure and ground state.", "The crystal's relaxation began in space group Fd-3m with 14 atoms in the primitive cell, and didn't keep that symmetry."]}, "run_times": {"this_property": ["r²SCAN+U relaxation in a fixed cell, 5 runs (28 atoms, 150 k-points, spin-polarised): from 2.9 min (2 steps) to 7.6 min (5 steps) on 16 vCPUs, summing to 22 min.", "r²SCAN+U single point with band energies, 3 runs (28 atoms, 150 k-points, bands at 18 k-points, spin-polarised): 43 to 87 s each on 16 vCPUs, summing to 2.9 min.", "Together these used 6.8 vCPU-hours."]}}